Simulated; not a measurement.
{"series": "Bi adatoms at steps of Ir", "what_changes": "the step", "about": "These values are gathered from the members' own records, and the series may have further members that aren't given here. A pair of members is compared in the methods that have both. The methods disagree on it if two put it in opposite orders, each by more than any stated margin, and it's otherwise too close to tell if one is within that margin. Signs are counted likewise. A percentage is null where the mean size is within the margin. Agreement between methods doesn't show that they're right.", "quantities": [{"quantity": "barrier for hopping along the step's foot, in eV", "methods_and_checks": ["Plane-wave PAW in the DFT code. Sites and paths were searched on a learned potential that was corrected to each member's first method, and were converged in every semilocal one, while any hybrid's values are single points. The steps lie only four to six rows apart, and wider terraces weren't tried. That, the slab's thinness and its k-mesh can each move a small value by a large part of itself. A barrier for hopping is the highest saddle on the lowest route that was found from the adatom's lowest site to a copy of it, less that site's energy. Against 5 measured barriers along steps, r²SCAN+rVV10's median error is 35% (0.27 eV), and against 10 measured Ehrlich–Schwoebel barriers it is 0.15 eV (120% of their mean size), with 0.68 eV the worst. PBEsol's are 39% and 136%, and RPBE's 30% and 98%. Always guessing the median measured value would err by 18% and 0.05 eV (44%), so both miss our marks. It was noticed afterwards that one measured descent probably counts from a trap at the step's brink. Counted so, r²SCAN+rVV10's median error falls to 0.10 eV (85%), which still misses. Real steps have kinks, at which descent can be easier."], "members": [{"member": "a B step (with a triangular microfacet) of Ir(111)", "note": "Its own record lists a doubt.", "r²SCAN+rVV10": 0.622, "PBEsol": 0.63, "RPBE": 0.533}, {"member": "a close-packed step of Ir(100)", "r²SCAN+rVV10": 0.549, "PBEsol": 0.523, "RPBE": 0.479}, {"member": "an A step (with a square microfacet) of Ir(111)", "r²SCAN+rVV10": 0.603, "PBEsol": 0.596, "RPBE": 0.554}], "agreement": {"margin": 0.02, "all methods": {"on_each_member's_sign": {"agree": 3, "disagree": 0}, "on_each_pair's_order": {"agree": 2, "disagree": 1}}, "PBEsol against r²SCAN+rVV10": {"on_each_member's_sign": {"agree": 3, "disagree": 0}, "on_each_pair's_order": {"agree": 2, "disagree": 0, "too_close_to_tell": 1}, "mean_difference": -0.00833, "mean_absolute_difference_as_percent_of_the_mean_size": 2.3, "mean_absolute_difference_in_changes_between_members_as_percent_of_their_mean_size": 46.6}, "RPBE against r²SCAN+rVV10": {"on_each_member's_sign": {"agree": 3, "disagree": 0}, "on_each_pair's_order": {"agree": 2, "disagree": 0, "too_close_to_tell": 1}, "mean_difference": -0.0693, "mean_absolute_difference_as_percent_of_the_mean_size": 11.7, "mean_absolute_difference_in_changes_between_members_as_percent_of_their_mean_size": 54.8}}}, {"quantity": "Ehrlich–Schwoebel barrier, by a hop, in eV", "methods_and_checks": ["Plane-wave PAW in the DFT code. Sites and paths were searched on a learned potential that was corrected to each member's first method, and were converged in every semilocal one, while any hybrid's values are single points. The steps lie only four to six rows apart, and wider terraces weren't tried. That, the slab's thinness and its k-mesh can each move a small value by a large part of itself. An Ehrlich–Schwoebel barrier is the descent's saddle less that of the terrace's hop. Against 5 measured barriers along steps, r²SCAN+rVV10's median error is 35% (0.27 eV), and against 10 measured Ehrlich–Schwoebel barriers it is 0.15 eV (120% of their mean size), with 0.68 eV the worst. PBEsol's are 39% and 136%, and RPBE's 30% and 98%. Always guessing the median measured value would err by 18% and 0.05 eV (44%), so both miss our marks. It was noticed afterwards that one measured descent probably counts from a trap at the step's brink. Counted so, r²SCAN+rVV10's median error falls to 0.10 eV (85%), which still misses. Real steps have kinks, at which descent can be easier."], "members": [{"member": "a B step (with a triangular microfacet) of Ir(111)", "note": "Its own record lists a doubt.", "r²SCAN+rVV10": 0.191, "PBEsol": 0.186, "RPBE": 0.129}, {"member": "a close-packed step of Ir(100)", "r²SCAN+rVV10": 0.326, "PBEsol": 0.294, "RPBE": 0.221}, {"member": "an A step (with a square microfacet) of Ir(111)", "r²SCAN+rVV10": -0.073, "PBEsol": -0.086, "RPBE": -0.139}], "agreement": {"margin": 0.02, "all methods": {"on_each_member's_sign": {"agree": 3, "disagree": 0}, "on_each_pair's_order": {"agree": 3, "disagree": 0}}, "PBEsol against r²SCAN+rVV10": {"on_each_member's_sign": {"agree": 3, "disagree": 0}, "on_each_pair's_order": {"agree": 3, "disagree": 0}, "mean_difference": -0.0167, "mean_absolute_difference_as_percent_of_the_mean_size": 8.5, "mean_absolute_difference_in_changes_between_members_as_percent_of_their_mean_size": 6.8}, "RPBE against r²SCAN+rVV10": {"on_each_member's_sign": {"agree": 3, "disagree": 0}, "on_each_pair's_order": {"agree": 3, "disagree": 0}, "mean_difference": -0.0777, "mean_absolute_difference_as_percent_of_the_mean_size": 39.5, "mean_absolute_difference_in_changes_between_members_as_percent_of_their_mean_size": 10.8}}}, {"quantity": "energy at the step's foot, from the terrace, in eV", "methods_and_checks": ["Plane-wave PAW in the DFT code. Sites and paths were searched on a learned potential that was corrected to each member's first method, and were converged in every semilocal one, while any hybrid's values are single points. The steps lie only four to six rows apart, and wider terraces weren't tried. That, the slab's thinness and its k-mesh can each move a small value by a large part of itself. It is negative where the step's foot binds the adatom more strongly than the terrace does. It wasn't checked against measurements."], "members": [{"member": "a B step (with a triangular microfacet) of Ir(111)", "note": "Its own record lists a doubt.", "r²SCAN+rVV10": -0.628, "PBEsol": -0.678, "RPBE": -0.457}, {"member": "a close-packed step of Ir(100)", "r²SCAN+rVV10": 0.087, "PBEsol": 0.05, "RPBE": 0.141}, {"member": "an A step (with a square microfacet) of Ir(111)", "r²SCAN+rVV10": -1.041, "PBEsol": -1.07, "RPBE": -0.86}], "agreement": {"margin": 0.02, "all methods": {"on_each_member's_sign": {"agree": 3, "disagree": 0}, "on_each_pair's_order": {"agree": 3, "disagree": 0}}, "PBEsol against r²SCAN+rVV10": {"on_each_member's_sign": {"agree": 3, "disagree": 0}, "on_each_pair's_order": {"agree": 3, "disagree": 0}, "mean_difference": -0.0387, "mean_absolute_difference_as_percent_of_the_mean_size": 6.6, "mean_absolute_difference_in_changes_between_members_as_percent_of_their_mean_size": 1.9}, "RPBE against r²SCAN+rVV10": {"on_each_member's_sign": {"agree": 3, "disagree": 0}, "on_each_pair's_order": {"agree": 3, "disagree": 0}, "mean_difference": 0.135, "mean_absolute_difference_as_percent_of_the_mean_size": 23.1, "mean_absolute_difference_in_changes_between_members_as_percent_of_their_mean_size": 11.3}}}, {"quantity": "adsorption energy at the step's foot, in eV", "methods_and_checks": ["Plane-wave PAW in the DFT code. Sites and paths were searched on a learned potential that was corrected to each member's first method, and were converged in every semilocal one, while any hybrid's values are single points. The steps lie only four to six rows apart, and wider terraces weren't tried. That, the slab's thinness and its k-mesh can each move a small value by a large part of itself. An adsorption energy is from the clean slab and the free atom, and is negative where the atom binds. Against 26 measured adsorption energies of metal atoms, nearly all on metals, r²SCAN+rVV10's median error is 26% (0.53 eV; always guessing the measured median gives 15%), and it binds too strongly in 21. That misses our mark of 10%."], "members": [{"member": "a B step (with a triangular microfacet) of Ir(111)", "note": "Its own record lists a doubt.", "r²SCAN+rVV10": -5.033, "PBEsol": -5.319, "RPBE": -4.138}, {"member": "a close-packed step of Ir(100)", "r²SCAN+rVV10": -5.392, "PBEsol": -5.618, "RPBE": -4.461}, {"member": "an A step (with a square microfacet) of Ir(111)", "r²SCAN+rVV10": -5.456, "PBEsol": -5.694, "RPBE": -4.526}], "agreement": {"margin": 0.02, "all methods": {"on_each_member's_sign": {"agree": 3, "disagree": 0}, "on_each_pair's_order": {"agree": 3, "disagree": 0}}, "PBEsol against r²SCAN+rVV10": {"on_each_member's_sign": {"agree": 3, "disagree": 0}, "on_each_pair's_order": {"agree": 3, "disagree": 0}, "mean_difference": -0.25, "mean_absolute_difference_as_percent_of_the_mean_size": 4.7, "mean_absolute_difference_in_changes_between_members_as_percent_of_their_mean_size": 14.2}, "RPBE against r²SCAN+rVV10": {"on_each_member's_sign": {"agree": 3, "disagree": 0}, "on_each_pair's_order": {"agree": 3, "disagree": 0}, "mean_difference": 0.919, "mean_absolute_difference_as_percent_of_the_mean_size": 17.4, "mean_absolute_difference_in_changes_between_members_as_percent_of_their_mean_size": 8.5}}}]}